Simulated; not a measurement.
{"material": "amorphous SiO₂/largely crystalline HfO₂ with an oxide layer of 75% Al and 25% Ti", "family": "dipole layers between amorphous silica and largely crystalline hafnia", "design": {"dopant": "Al", "codopant": "Ti", "share": 25}, "added_cations_1e14_per_cm2": {"Al": 5.44, "Ti": 1.81}, "method": "Learned potentials made this structure. NEP89 quenched the two films, and PET-MAD relaxed them, and then, with every mass set to 25 u, melted the middle of the stack at 5000 K, held it at 3200 K for 4.5 ps, cooled it to 1400 K in 9 ps and then to 100 K, and relaxed it. r²SCAN at 500 eV (PAW, Γ point, dipole correction) then relaxed it for up to 12 steps, towards 0.12 eV/Å. Atoms tagged 0 stayed where the potentials put them, and those tagged 2 moved as one body. The undoped stacks' and crystalline oxides' values were calculated beforehand in the DFT code, with the same PAW files. A threshold shift is the vacuum step of a blank, which is the same stack with a layer of HfO₂, less this stack's.", "check_against_measurements": "This method missed its check: for six elements, differences between mean shifts were 0.32 V off, where 0.25 was allowed and predicting no change gives 0.44. That supports a large change's direction, and not its size. The other quantities are unchecked. Measured with Al alone, in other stacks: +40 mV for each 10¹⁴/cm² (Suarez-Segovia et al., IEEE Electron Device Letters), and +0.12 V for 0.56 nm of its oxide (Zheng et al., IEEE Transactions on Electron Devices, 2022). Measured with Ti alone, in other stacks: about +0.25 V for 1 nm of its oxide (Maeng et al., Applied Physics Letters 96, 082905, 2010).", "limits": "There is no silicon channel, gate metal or fixed charge, and the layer was put at the interface by hand. The potentials have no explicit long-range electrostatics. PET-MAD's energies favour large dipoles more than r²SCAN's do, so it probably exaggerates differences between layers. The slab's free faces can set its gap. The melt's height is fixed by an assumed volume for each oxide, which the added thickness mostly repeats.", "note": "This is one small glass. Its step scatters from glass to glass by 0.6 to 1.2 V, depending on the layer, so only the mean of many is a prediction. A state's shares are as the DFT code divides it among the atoms, and another division would give other shares.", "zero_of_the_shifts": "The blank only adds HfO₂ to HfO₂, which should shift nothing, yet its vacuum step lies 0.26 ± 0.05 V from that of the stack with no layer, for an unknown cause. So the zero of these shifts is unsure by about that much, and those from the blank were mostly more negative than the measured ones.", "threshold_shift_of_all_cells_V": {"mean": 0.167, "standard_error": 0.069, "cells": 128, "mean_from_the_stack_with_no_layer": 0.431}, "r2SCAN": {"vacuum_step_hafnia_less_silica_eV": -1.543, "slab_gap_eV": 3.533, "highest_filled_state_shares": {"Si": 0.03, "O": 0.95, "Hf": 0.0, "Al": 0.01, "Ti": 0.0}, "lowest_empty_state_shares": {"Si": 0.01, "O": 0.23, "Hf": 0.02, "Al": 0.0, "Ti": 0.73}, "threshold_shift_V": 0.383, "largest_force_left_eV_per_angstrom": 0.203, "dopants": {"Al": {"effective_coordination_number": 3.86, "oxygen_bond_angstrom": 1.759, "share_of_its_oxygens_on_Si": 0.4, "share_of_its_oxygens_on_Hf": 0.45}, "Ti": {"effective_coordination_number": 3.82, "oxygen_bond_angstrom": 1.837, "share_of_its_oxygens_on_Si": 0.43, "share_of_its_oxygens_on_Hf": 0.29}}, "Si_O_Si_bridges": 40, "oxygens_on_one_Si": 16, "O_O_bonds": 0}, "structure_from_the_learned_potentials": {"cell_angstrom": [10.5, 10.5, 29.0], "elements": "Si Si O O Si O Si O Si Si O O O O O O Si O O Si O O Si O O O O O Si O O O O Si O O Si Si O O Si O Si Si O O Si Si O O O O O O Si O O O O O O O Si O O Si O Si Si O O Si O O O O O O Hf O Hf O O O Hf O O O O O O O Hf O O Hf O O O Hf O Hf Hf Hf Hf O Hf O Hf Hf O Hf O O O O O Hf O O Hf Hf O O Hf Hf O O O O O O O O O Hf Hf O O O Hf O Hf Hf O O O O O O Al Al O O Al Al O O Ti O O Al Ti Al O", "tags": "010100001110000111011110010011111110011000011100010101100011100111101110222111122111211111221222111121221221211221212112212121111211122211211112111111111111111111111", "positions_angstrom": [[4.026, 0.804, 6.226], [9.429, 1.944, 15.706], [7.85, 9.579, 5.379], [7.931, 6.291, 9.976], [6.425, 9.243, 6.137], [7.815, 1.216, 8.593], [9.622, 6.257, 6.055], [5.628, 2.714, 8.873], [5.287, 6.863, 14.144], [2.652, 2.482, 10.98], [5.91, 5.296, 14.303], [0.784, 2.546, 5.534], [5.471, 4.987, 5.586], [0.204, 5.222, 5.354], [9.85, 6.064, 7.673], [5.736, 7.634, 9.901], [6.863, 2.004, 9.63], [1.765, 9.474, 9.156], [6.724, 6.075, 7.647], [6.486, 6.328, 9.269], [7.762, 2.98, 10.509], [3.505, 3.652, 10.234], [9.417, 6.405, 10.515], [9.876, 7.841, 5.708], [8.093, 5.905, 5.545], [5.195, 7.012, 12.515], [2.8, 4.302, 5.474], [1.184, 4.244, 7.547], [7.406, 10.216, 11.272], [6.365, 0.832, 10.707], [1.551, 6.562, 8.984], [1.998, 1.685, 9.685], [9.24, 3.374, 12.777], [4.665, 3.98, 9.178], [5.584, 5.118, 9.817], [3.598, 0.368, 7.759], [8.024, 10.09, 8.503], [5.356, 3.806, 13.89], [6.466, 7.694, 14.83], [4.524, 2.376, 6.069], [1.084, 0.961, 5.838], [5.212, 10.276, 5.753], [9.383, 9.387, 5.949], [1.382, 8.78, 12.783], [10.298, 3.259, 15.816], [1.52, 3.236, 11.921], [1.238, 4.073, 5.935], [2.177, 0.593, 8.548], [4.113, 4.438, 7.726], [4.403, 9.359, 11.435], [6.049, 7.687, 5.738], [7.846, 2.388, 15.821], [2.629, 0.649, 5.357], [8.279, 9.666, 10.026], [9.419, 10.374, 13.476], [6.734, 9.429, 7.739], [9.28, 9.691, 7.554], [1.032, 0.646, 7.425], [8.294, 0.642, 12.373], [3.474, 1.474, 11.86], [10.115, 7.752, 9.97], [10.432, 10.447, 5.256], [4.257, 4.004, 6.169], [0.087, 9.794, 12.538], [10.258, 4.945, 9.991], [1.25, 8.035, 9.788], [1.728, 8.045, 11.36], [0.467, 5.274, 8.567], [5.463, 8.189, 11.433], [6.856, 8.911, 11.982], [9.679, 0.934, 16.99], [6.55, 6.152, 6.052], [5.411, 9.722, 22.932], [7.876, 8.303, 21.589], [2.861, 9.846, 23.045], [9.563, 7.966, 17.113], [7.515, 4.396, 18.263], [0.161, 1.018, 21.03], [2.184, 3.452, 17.817], [10.384, 9.874, 23.088], [9.712, 1.299, 22.735], [3.952, 9.92, 18.932], [0.122, 8.253, 21.088], [5.472, 5.233, 17.034], [9.479, 4.637, 22.602], [1.544, 6.685, 16.375], [5.125, 0.38, 13.971], [0.808, 4.774, 13.896], [9.032, 2.309, 19.103], [0.088, 4.682, 20.935], [2.972, 6.504, 22.973], [7.9, 4.451, 21.418], [4.828, 1.166, 19.026], [0.476, 2.962, 22.882], [8.345, 6.329, 23.063], [6.632, 9.908, 21.362], [6.374, 3.006, 12.963], [3.871, 7.171, 14.821], [5.404, 4.424, 21.026], [5.219, 4.625, 18.861], [5.44, 1.247, 21.126], [5.32, 8.193, 18.793], [4.116, 8.186, 22.483], [1.805, 2.958, 21.356], [7.899, 8.37, 15.981], [2.628, 8.213, 21.069], [1.517, 9.909, 21.439], [6.785, 7.999, 17.611], [4.167, 0.999, 22.736], [7.876, 0.766, 18.146], [0.327, 4.715, 17.851], [9.538, 7.978, 22.64], [0.285, 6.389, 22.944], [5.299, 8.415, 20.849], [2.706, 4.751, 21.128], [1.142, 2.792, 19.44], [5.693, 1.69, 23.744], [5.874, 1.122, 15.552], [8.646, 5.621, 15.792], [8.563, 2.909, 23.444], [6.842, 6.278, 21.546], [9.297, 4.45, 19.209], [7.951, 0.819, 22.014], [4.3, 0.868, 16.735], [4.235, 4.886, 22.637], [7.074, 4.443, 16.275], [7.202, 10.326, 16.45], [1.262, 9.755, 19.182], [5.801, 6.394, 19.641], [3.392, 2.963, 22.806], [2.308, 9.43, 16.318], [8.817, 6.424, 19.703], [3.883, 2.895, 18.942], [5.464, 6.715, 22.92], [2.646, 1.095, 21.215], [1.599, 6.413, 21.375], [0.115, 5.257, 15.797], [9.174, 10.025, 19.152], [5.924, 4.242, 23.424], [2.604, 9.642, 13.414], [0.23, 1.044, 18.817], [1.111, 6.9, 19.259], [9.84, 8.004, 19.024], [6.753, 2.756, 22.504], [2.347, 1.672, 14.646], [9.836, 1.155, 14.362], [3.186, 5.117, 18.439], [1.805, 1.413, 17.432], [6.474, 10.181, 19.308], [6.308, 2.039, 18.084], [2.658, 0.665, 16.03], [2.226, 6.473, 17.977], [5.504, 3.122, 15.378], [9.644, 6.074, 12.067], [3.946, 0.011, 12.67], [7.834, 2.574, 12.18], [3.819, 3.894, 13.447], [1.081, 7.758, 14.0], [2.238, 3.377, 14.171], [8.721, 9.288, 14.375], [2.288, 4.037, 15.897], [2.329, 7.878, 15.228], [0.015, 4.429, 12.263], [2.58, 9.269, 18.094], [3.454, 7.722, 18.036]]}, "structure_after_r2SCAN": {"cell_angstrom": [10.5, 10.5, 29.0], "elements": "Si Si O O Si O Si O Si Si O O O O O O Si O O Si O O Si O O O O O Si O O O O Si O O Si Si O O Si O Si Si O O Si Si O O O O O O Si O O O O O O O Si O O Si O Si Si O O Si O O O O O O Hf O Hf O O O Hf O O O O O O O Hf O O Hf O O O Hf O Hf Hf Hf Hf O Hf O Hf Hf O Hf O O O O O Hf O O Hf Hf O O Hf Hf O O O O O O O O O Hf Hf O O O Hf O Hf Hf O O O O O O Al Al O O Al Al O O Ti O O Al Ti Al O", "tags": "010100001110000111011110010011111110011000011100010101100011100111101110222111122111211111221222111121221221211221212112212121111211122211211112111111111111111111111", "positions_angstrom": [[4.026, 0.804, 6.226], [9.439, 1.958, 15.482], [7.85, 9.579, 5.379], [7.936, 6.297, 9.977], [6.425, 9.243, 6.137], [7.815, 1.216, 8.593], [9.622, 6.257, 6.055], [5.628, 2.714, 8.873], [5.328, 6.788, 13.953], [2.63, 2.495, 10.934], [5.925, 5.223, 14.103], [0.784, 2.546, 5.534], [5.471, 4.987, 5.586], [0.204, 5.222, 5.354], [9.85, 6.064, 7.673], [5.76, 7.659, 9.798], [6.876, 2.017, 9.62], [1.77, 9.477, 9.153], [6.724, 6.075, 7.647], [6.501, 6.322, 9.249], [7.81, 2.988, 10.468], [3.497, 3.668, 10.22], [9.422, 6.419, 10.511], [9.876, 7.841, 5.708], [8.093, 5.905, 5.545], [5.196, 6.972, 12.342], [2.8, 4.302, 5.474], [1.184, 4.244, 7.547], [7.41, 10.208, 11.263], [6.397, 0.856, 10.72], [1.557, 6.557, 8.95], [1.962, 1.711, 9.651], [9.227, 3.378, 12.773], [4.67, 3.988, 9.174], [5.591, 5.125, 9.816], [3.598, 0.368, 7.759], [8.024, 10.09, 8.503], [5.329, 3.731, 13.751], [6.508, 7.634, 14.636], [4.524, 2.376, 6.069], [1.084, 0.961, 5.838], [5.212, 10.276, 5.753], [9.383, 9.387, 5.949], [1.428, 8.724, 12.698], [10.042, 3.409, 15.671], [1.488, 3.231, 11.88], [1.238, 4.073, 5.935], [2.177, 0.593, 8.548], [4.113, 4.438, 7.726], [4.392, 9.36, 11.292], [6.049, 7.687, 5.738], [7.824, 2.241, 15.435], [2.629, 0.649, 5.357], [8.279, 9.653, 10.021], [9.532, 10.338, 13.381], [6.734, 9.429, 7.739], [9.28, 9.691, 7.554], [1.032, 0.646, 7.425], [8.339, 0.59, 12.357], [3.449, 1.462, 11.788], [10.135, 7.758, 9.97], [10.432, 10.447, 5.256], [4.257, 4.004, 6.169], [0.171, 9.761, 12.407], [10.263, 4.967, 9.998], [1.269, 8.02, 9.75], [1.797, 7.97, 11.302], [0.467, 5.274, 8.567], [5.456, 8.196, 11.315], [6.819, 8.908, 11.947], [9.732, 0.942, 16.752], [6.55, 6.152, 6.052], [5.464, 9.523, 22.705], [7.93, 8.104, 21.363], [2.914, 9.647, 22.818], [9.862, 7.394, 16.789], [7.62, 4.18, 17.97], [0.205, 0.821, 20.802], [2.263, 3.339, 17.663], [10.437, 9.674, 22.861], [9.766, 1.1, 22.508], [4.14, 9.755, 18.73], [0.148, 8.031, 20.829], [5.615, 5.201, 16.807], [9.532, 4.438, 22.376], [1.758, 6.543, 16.192], [5.159, 0.328, 13.801], [0.812, 4.789, 13.866], [9.082, 2.058, 18.944], [0.15, 4.478, 20.725], [3.025, 6.304, 22.746], [7.954, 4.252, 21.192], [4.942, 1.024, 18.753], [0.529, 2.763, 22.655], [8.398, 6.13, 22.836], [6.685, 9.708, 21.135], [6.339, 2.933, 12.819], [3.944, 7.115, 14.659], [5.45, 4.354, 20.775], [5.356, 4.504, 18.605], [5.493, 1.048, 20.9], [5.56, 8.058, 18.543], [4.169, 7.986, 22.257], [1.858, 2.759, 21.129], [8.068, 8.016, 15.702], [2.681, 8.013, 20.842], [1.57, 9.71, 21.212], [7.218, 7.912, 17.518], [4.22, 0.8, 22.509], [7.973, 0.469, 17.861], [0.364, 4.606, 17.697], [9.591, 7.779, 22.413], [0.338, 6.19, 22.717], [5.349, 8.211, 20.599], [2.759, 4.551, 20.902], [1.171, 2.637, 19.226], [5.746, 1.49, 23.517], [5.955, 1.021, 15.377], [8.517, 5.752, 15.458], [8.616, 2.71, 23.217], [6.895, 6.078, 21.319], [9.365, 4.158, 19.004], [8.004, 0.62, 21.788], [4.357, 0.756, 16.557], [4.288, 4.687, 22.411], [7.158, 4.351, 15.991], [7.261, 10.143, 16.178], [1.458, 9.664, 19.014], [6.017, 6.254, 19.355], [3.445, 2.764, 22.58], [2.398, 9.317, 16.186], [8.908, 6.16, 19.498], [4.009, 2.752, 18.716], [5.517, 6.516, 22.693], [2.699, 0.895, 20.988], [1.652, 6.214, 21.148], [0.066, 5.408, 15.752], [9.365, 9.722, 18.727], [5.977, 4.043, 23.197], [2.663, 9.564, 13.344], [0.321, 0.86, 18.572], [1.254, 6.751, 19.01], [9.899, 7.683, 18.741], [6.806, 2.557, 22.278], [2.369, 1.592, 14.48], [10.006, 1.146, 14.202], [3.338, 4.985, 18.246], [1.864, 1.321, 17.217], [6.604, 9.982, 19.108], [6.446, 1.796, 17.788], [2.725, 0.555, 15.835], [2.438, 6.364, 17.773], [5.494, 3.05, 15.233], [9.629, 6.095, 12.07], [3.948, -0.012, 12.547], [7.857, 2.553, 12.131], [3.794, 3.863, 13.321], [1.104, 7.708, 13.914], [2.223, 3.307, 14.04], [8.934, 9.207, 14.313], [2.291, 3.883, 15.772], [2.417, 7.809, 15.073], [-0.001, 4.452, 12.265], [2.751, 9.121, 17.936], [3.672, 7.59, 17.828]]}, "run_times": ["melt and quench of 2 cells with the learned potential PET-MAD, 64 runs (165 atoms): 2,324 to 6,083 s each on 4 vCPUs (AMD EPYC, Intel Xeon).", "r²SCAN relaxation, 128 runs (165 atoms): 109 to 715 s each on 16 vCPUs (AMD EPYC, Intel Xeon).", "HSE06 single point, 4 runs (165 atoms): 461 to 932 s each on 16 vCPUs (AMD EPYC, Intel Xeon)."]}